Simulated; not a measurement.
{"formula": "Na4La3NpTe8", "space_group": "R-3m", "property": "relaxed structure and formation energy", "method": {"name": "r²SCAN+rVV10", "program": "dft", "known_error": "On compounds of Pa to Cm in our tests, with or without rVV10, it missed over 50 measured formation enthalpies by 0.07 to 0.08 eV per atom and 147 volumes by 2.2% on average."}, "notes": ["A learned potential took the relaxation's first steps, and DFT finished it. No distortion of lower symmetry was looked for, except any that an order of spins or orbitals brings, so the crystal may be unstable against one.", "The values with spin–orbit coupling rest on a further run, with no atom moved and the spins started along c. All the others leave it out. With Pa to Cm we haven't tested the coupling's effect on the formation energy against measurement, and it can differ much between functionals and between programs.", "The hull is built from a list of measured and predicted phases of these elements, in the same method. Most of those were relaxed by a learned potential and then loosely by DFT, which in a few left the potential's cell as it was.", "In our tests the cohesive energies of Th to Cm missed by up to 1 eV per atom.", "A label such as Na1 counts that element's sites, in the structure's order.", "The formation energy is relative to bcc Na, double hcp La, α-Np and trigonal Te.", "Our list of phases has no other structure of this formula, so none was compared.", "A partly filled 5f shell has several states in r²SCAN, and a calculation can end in one that is up to 0.1 eV per atom above the lowest, with another gap and another ranking of the magnetic orders.", "The moments on neptunium are the spins alone, without the orbital moment, which opposes the spin and is usually as large or larger. The real moments on neptunium, and their order, may be quite different, or they may vanish.", "Neptunium has no stable isotope, so this crystal is radioactive.", "With moments on an open 5f shell, the gap in r²SCAN+rVV10 was typically one to two thirds of HSE06's in our tests, both without spin–orbit coupling, which may narrow them.", "With spin–orbit coupling a gap in r²SCAN+rVV10 is usually too narrow, so it needn't be nearer the real one than the gap without.", "r²SCAN+rVV10 can choose the wrong magnetic order, or give one to a crystal that really has none."], "caution": "Some of these results are doubtful; see the notes after them.", "values": {"formation_energy_eV_per_atom": -1.567, "energy_above_hull_meV_per_atom": 1, "cohesive_energy_eV_per_atom": 4.2, "band_gap_eV": 1.13, "density_g_per_cm3": 5.43, "volume_Å3_per_atom": 33.77, "magnetic_order": "ferromagnetic", "kind_of_order_is_decided_in_this_method": false, "net_moment_μB_per_formula_unit": 4.0, "formation_energy_with_spin_orbit_eV_per_atom": -1.549, "band_gap_with_spin_orbit_eV": 0.93, "dimensions_of_bonding": 3, "is_polar": false, "nearest_neighbours_Å": {"Np–Te": 3.18, "La–Te": 3.22, "Na–Te": 3.25}, "neighbours": {"Na1": "6 Te at 3.29 Å [NaTe₆ octahedron]", "Na2": "6 Te at 3.25 Å [NaTe₆ octahedron]", "La": "6 Te at 3.22 Å [LaTe₆ octahedron]", "Np": "6 Te at 3.18 Å [NpTe₆ octahedron]", "Te1": "3 La at 3.22 Å and 3 Na at 3.25 Å", "Te2": "1 Np at 3.18 Å, 2 La at 3.22 Å and 3 Na (2 at 3.25 and 1 at 3.29 Å)"}, "lowest_mixture_of_other_formulas": [{"formula": "NaLaTe2", "space_group": "R-3m", "share_of_atoms": 0.75, "formation_energy_eV_per_atom": -1.645, "structure_is_by_analogy": true}, {"formula": "NaNpTe2", "space_group": "R-3m", "share_of_atoms": 0.25, "formation_energy_eV_per_atom": -1.338, "structure_is_from": "Alexandria"}], "energy_above_that_mixture_meV_per_atom": 1}, "structure": {"cell": {"a": 9.192, "c": 22.152}, "sites": [["Na", "3a", 0, 0, 0], ["Na", "9e", 0.5, 0, 0], ["La", "9d", 0.5, 0, 0.5], ["Np", "3b", 0, 0, 0.5], ["Te", "6c", 0, 0, 0.249], ["Te", "18h", 0.1645, 0.8355, 0.5813]], "relaxed_in": "r²SCAN+rVV10", "before_relaxation": {"source": "a calculated one from the Alexandria database", "space_group": "R-3m", "cell": {"a": 9.237, "c": 22.496}, "sites": [["Na", "3a", 0, 0, 0], ["Na", "9e", 0.5, 0, 0], ["La", "9d", 0.5, 0, 0.5], ["Np", "3b", 0, 0, 0.5], ["Te", "6c", 0, 0, 0.2476], ["Te", "18h", 0.1636, 0.8364, 0.5797]]}}, "notes_on_the_results": {"notes": ["Another state ties with parallel spins, which are shown by convention.", "Through its 6 Te, Na1 shares edges with 6 Na and 6 La, and corners with 6 Np. Through its 6 Te, Na2 shares edges with 6 Na, 4 La and 2 Np, and corners with 6 La. Through its 6 Te, La shares edges with 6 Na, 4 La and 2 Np, and corners with 6 Na. Through its 6 Te, Np shares edges with 6 Na and 6 La, and corners with 6 Na.", "The magnetic order is undecided, since the lowest states are too close to rank with confidence.", "The gap depends on the order: in r²SCAN+rVV10 and on the same k-points, another state, with opposed spins and no net moment, has a gap that is 0.08 eV wider.", "The magnetic order is in doubt, since the runs that ranked the orders may have filled the orbitals differently.", "Whether the band gap is direct is left open, since the calculated cell is nearly 4 copies of a smaller one, whose bands it folds together.", "A run with spin–orbit coupling can settle in several states, so it was started both afresh and from the saved density of a run without the coupling. The start from the density gives the values with the coupling, since it ended 330 meV per Np atom below the fresh start, which had a gap of 0.22 eV. These starts can't rule out a still lower state. Each run that read the density was on the DFT code, and its time includes a repeat of the run that saved it."]}, "run_times": {"relaxation_and_ground_state": ["The learned potential PET-OMat, first guess at the structure, which DFT may not use (16 atoms): 12 s on 4 vCPUs (Intel Xeon).", "r²SCAN+rVV10 single point, 3 runs (16 atoms, spin-polarised): from 1.7 min (16 k-points, light settings) to 2.5 min (32 k-points, light settings) on 4 vCPUs (Intel Xeon), summing to 6.2 min.", "r²SCAN+rVV10 single point, 8 runs (spin-polarised): from 47 s (32 atoms, 8 k-points, light settings) to 36 min (64 atoms, 16 k-points) on 16 vCPUs (Intel Xeon), summing to 52 min.", "r²SCAN+rVV10 single point (64 atoms, 16 k-points, spin-polarised): 37 min on 32 vCPUs (Intel Xeon).", "r²SCAN+rVV10 relaxation (16 atoms, 16 k-points, spin-polarised, 6 steps): 2.6 min on 16 vCPUs (Intel Xeon).", "r²SCAN+rVV10 single point with band energies, 3 runs (16 atoms, spin-polarised): from 37 s (16 k-points, bands at 10 k-points) to 1.8 min (4×4×4 k-mesh, bands at 36 k-points) on 16 vCPUs (Intel Xeon), summing to 3.9 min.", "r²SCAN+rVV10+SOC single point with band energies, 2 runs (16 atoms, 16 k-points): 3.9 min (bands at 10 k-points) and 15 min (with a search for the band edges over many further k-points) on 16 vCPUs (Intel Xeon).", "r²SCAN+rVV10+SOC single point with band energies, 2 runs (16 atoms, 16 k-points): 12 min (bands at 10 k-points) and 32 min (with a search for the band edges over many further k-points) on 4 vCPUs (Intel Xeon).", "Together these used 44 vCPU-hours."]}}